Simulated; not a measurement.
{"formula": "BiRuSbO6", "space_group": "P-31c", "property": "Bader charges", "method": {"name": "r²SCAN, with Bader's analysis of the density", "program": "our DFT code", "known_error": "In our tests on over 100 crystals, our DFT code's and VASP's mean charges of an element differed by 0.01 e in the median, and by about 0.3 e at most, in perchlorates, where our DFT code's match a calculation with all the electrons."}, "notes": ["A Bader charge is not an oxidation state: in a salt it's usually smaller, and in an alloy it also counts how the atoms share the space.", "Our own script averages the atoms' charges, and gives any maximum of the density on a bond between two like atoms of a non-metal or metalloid to those atoms.", "The values leave out spin–orbit coupling.", "The remaining notes are on the crystal's structure and ground state.", "The ground state's two gaps alone don't show whether spin–orbit coupling has inverted the bands.", "With spin–orbit coupling a gap in r²SCAN is usually too narrow, unless the bands are inverted, so it needn't be nearer the real one than the gap without.", "The magnetic orders were compared without spin–orbit coupling, which is strong on Ru, and can change which is lowest.", "r²SCAN can choose the wrong magnetic order, or give one to a crystal that really has none."], "caution": "The crystal's structure or ground state is in some doubt; see the notes after the results.", "values": {"mean_charges_e": {"Bi": 2.11, "Ru": 1.88, "Sb": 3.0, "O": -1.16}, "mean_basin_volumes_Å3": {"Bi": 18.0, "Ru": 10.9, "Sb": 9.2, "O": 13.5}}, "structure": {"cell": {"a": 5.279, "c": 9.874}, "sites": [["Bi", "2b", 0, 0, 0], ["Ru", "2c", "1/3", "2/3", 0.25], ["Sb", "2d", "2/3", "1/3", 0.25], ["O", "12i", 0.0002, 0.3682, 0.1401]], "relaxed_in": "r²SCAN", "starting_structure": "a calculated one from the Alexandria database"}, "ground_state": {"method": "r²SCAN", "program": "our DFT code", "energy_above_hull_meV_per_atom": 69, "magnetic_order": "antiferromagnetic"}, "notes_on_the_results": {"notes": ["The remaining notes are on the crystal's structure and ground state.", "Without a U, the gap in r²SCAN of a compound with moments on an open d shell can be several times too narrow."]}, "run_times": {"this_property": ["Our DFT code, r²SCAN single point with Bader charges (18 atoms, 196 k-points, spin-polarised): 25 s on 16 vCPUs (AMD EPYC)."]}}